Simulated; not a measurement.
{"formula": "BaPt4As6", "space_group": "C2/c", "property": "effective masses", "method": {"name": "r²SCAN without spin–orbit coupling or phonons, as the bare bands' conductivity masses, averaged over each edge's carriers at 300 K", "program": "The DFT code and BoltzTraP2 26.3.1", "known_error": "In our tests against HSE06 with spin–orbit coupling, r²SCAN's mean masses were 8% off for the electrons of 12 semiconductors and 13% off for the holes of nine, which were mostly too light."}, "notes": ["A carrier's mass is the harmonic mean over directions.", "The distance to the next band is the least at one k-point, among the states within 0.1 eV of the edge.", "Spin–orbit coupling on its heavy atoms can change the masses markedly.", "Coordinates of k are in the reciprocal axes of the conventional cell."], "caution": "The crystal's structure or ground state is in some doubt; see the notes after the results.", "structure": {"cell": {"a": 8.756, "b": 8.383, "c": 12.067, "beta": 90.7}, "sites": [["Ba", "4e", 0, 0.1029, 0.25], ["Pt", "4a", 0, 0, 0], ["Pt", "4b", 0, 0.5, 0], ["Pt", "8f", 0.2144, 0.2071, 0.7503], ["As", "8f", 0.1143, 0.4787, 0.6916], ["As", "8f", 0.1319, 0.2461, 0.9458], ["As", "8f", 0.2496, 0.3722, 0.4447]], "relaxed_in": "r²SCAN", "starting_structure": "a calculated one from the Materials Project"}, "values": {"electron_mass_mₑ": 0.29, "electron_masses_by_direction_mₑ": {"at 13° from the normal to the ab plane": 0.16, "along b": 0.38, "at 13° from a": 0.69}, "electron_density_of_states_mass_mₑ": 0.54, "effective_density_of_conduction_states_at_300_K_per_cm3": 9.9e+18, "conduction_bottom_at": "near k = (0.55, 0, 0.02)", "distance_to_the_next_conduction_band_eV": 0.55, "hole_mass_mₑ": 0.41, "hole_masses_by_direction_mₑ": {"along b": 0.36, "at 23° from [10−1]": 0.37, "at 4° from [101]": 0.55}, "hole_density_of_states_mass_mₑ": 0.67, "effective_density_of_valence_states_at_300_K_per_cm3": 1.4e+19, "valence_top_at": "near k = (0.73, 0, −0.05)", "distance_to_the_next_valence_band_eV": 0.32}, "ground_state": {"method": "r²SCAN", "program": "dft", "energy_above_hull_meV_per_atom": 0, "magnetic_order": "none"}, "notes_on_the_results": {"notes": ["The remaining notes are on the crystal's structure and ground state.", "In r²SCAN, a gap as narrow as this crystal's is often half the real one, or less."]}, "run_times": {"this_property": ["r²SCAN single point with band energies, 7 runs (22 atoms, 75 k-points): from 12 s (bands at 2 k-points) to 83 s (bands at 244 k-points) on 16 vCPUs (AMD EPYC), summing to 6.3 min.", "BoltzTraP2, band interpolation and Boltzmann transport (22 atoms, 7 bands, 766 irreducible k-points): 20 s on 4 vCPUs (AMD EPYC).", "Together these used 1.7 vCPU-hours."]}}